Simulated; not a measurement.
{"material": "amorphous Al₀.₈Y₀.₂O₁.₂₉N₀.₁₄ on AlGaAs₂", "family": "amorphous insulators on silicon, germanium and other cubic channels", "design": {"channel": "AlGaAs2", "host": "Al", "guest": "Y", "share": 0.2, "nitrogen": 0.1}, "what": "one cell of amorphous Al₀.₈Y₀.₂O₁.₂₉N₀.₁₄", "formula": "Al39Y10N7O63", "method": "Quenched from the melt with the learned potential PET-MAD, which also gave the vibrations, and relaxed with its cell in r²SCAN (our DFT code). The gap with vibrations is from one snapshot, so its difference from the gap at rest is noisy. A gap is at Γ. It passes over one filled level for every 20 anions, and up to as many empty ones that are spread over fewer than ten atoms. Our DFT code is version 0.2.0, and VASP is version 6.6.1, in our patched build r10. PET-MAD gives forces in two ways, as the gradient of its energy and by a quicker direct prediction, which needn't agree with it. This cell was quenched with the gradient, and the glasses in the method's own check against measurements with the direct forces. The optical permittivity is from r²SCAN in VASP.", "check_against_measurements": {"summary": "This method failed its check, against internal photoemission from one group on 12 channels and photoemission from seven groups on silicon. Between channels, a change in the insulator's conduction edge over the channel's valence edge was 0.68 eV off (root mean square), where 0.5 was allowed and predicting no change gives 0.70. A change of insulator was 0.69 eV off for electrons, against 0.64, and 0.87 for holes, against 0.92. Without silica, both were about twice as far off as predicting no change. Against internal photoemission, the conduction edges of insulators other than silica lay 0.5 eV too low on silicon, on average, and 0.5 eV too high on germanium. Barriers for holes were 0.7 eV too high on average, and Al₂O₃'s and HfO₂'s on silicon 0.9 to 2.3 eV too high. Nine of the alloy channels weren't compared, SiGe among them. The channel's gap, which the barrier for electrons subtracts, is unchecked, as are the density, the permittivity and the bonds.", "properties": {}}, "caveats": ["By our own rule, a cell is partly crystallised if its cations' strongest Bragg peak is over half a perfect crystal's. Glassy ones have 0.15 to 0.4 of it, and some lie between.", "The hybrid's gaps of these glasses can miss those of real films by about 2 eV either way. Silica's is 9.9 eV against a measured 8.9 (Afanas'ev and Stesmans, 2000)."], "quench_ps": 13.8, "partly_crystallised": false, "density_g_cm3": 3.467, "optical_permittivity_zz": 3.112, "gap_ev": {"r2scan": 4.135, "hse06": 5.065, "dielectric_dependent_pbe0": 6.441, "dielectric_dependent_pbe0_with_vibrations": 6.328}, "cations": {"Al": {"anions_around": 4.256, "median_bond_angstrom": 1.805}, "Y": {"anions_around": 7.2, "median_bond_angstrom": 2.392}}, "largest_force_left_ev_angstrom": 0.027, "structure_from_learned_potential": {"lattice_angstrom": [[11.297, 0.0, 0.0], [0.0, 11.297, 0.0], [0.0, 0.0, 11.297]], "sites_fractional": [["Al", 0.819, 0.2475, 0.7254], ["N", 0.3332, 0.1149, 0.0634], ["Al", 0.0002, 0.5047, 0.0028], ["O", 0.7067, 0.3816, 0.0384], ["O", 0.051, 0.5707, 0.8644], ["O", 0.4003, 0.5211, 0.0416], ["O", 0.8211, 0.5673, 0.9088], ["Al", 0.5534, 0.2542, 0.2933], ["O", 0.3878, 0.9118, 0.7543], ["Al", 0.606, 0.2553, 0.7989], ["O", 0.2962, 0.1379, 0.8145], ["Y", 0.1398, 0.2523, 0.333], ["O", 0.6904, 0.0152, 0.331], ["N", 0.4965, 0.7424, 0.8821], ["Al", 0.0373, 0.2575, 0.8672], ["O", 0.5479, 0.2014, 0.6641], ["O", 0.2846, 0.3595, 0.9526], ["O", 0.1597, 0.7645, 0.1408], ["O", 0.2279, 0.9367, 0.944], ["O", 0.3749, 0.6984, 0.6152], ["O", 0.9547, 0.4745, 0.1607], ["O", 0.0254, 0.6534, 0.3167], ["O", 0.3904, 0.3729, 0.6988], ["O", 0.1218, 0.2987, 0.5136], ["O", 0.8085, 0.6689, 0.3159], ["Al", 0.4325, 0.7932, 0.2522], ["Al", 0.5982, 0.4782, 0.446], ["O", 0.2342, 0.3574, 0.2137], ["Al", 0.1774, 0.0607, 0.035], ["Al", 0.5109, 0.6331, 0.0109], ["Al", 0.8027, 0.8257, 0.6166], ["Y", 0.1767, 0.8787, 0.2884], ["Al", 0.6901, 0.0469, 0.1835], ["O", 0.9558, 0.1696, 0.7569], ["Y", 0.5417, 0.0027, 0.6635], ["O", 0.9705, 0.9301, 0.9354], ["Al", 0.0436, 0.427, 0.558], ["Al", 0.6509, 0.4714, 0.1851], ["O", 0.457, 0.7438, 0.1114], ["O", 0.6003, 0.3156, 0.4292], ["O", 0.9554, 0.6701, 0.0598], ["Al", 0.6623, 0.681, 0.2617], ["Al", 0.9872, 0.9213, 0.7868], ["O", 0.5797, 0.8008, 0.3132], ["Al", 0.1463, 0.9899, 0.5641], ["O", 0.0219, 0.0581, 0.5118], ["N", 0.6687, 0.6182, 0.1098], ["O", 0.7529, 0.7949, 0.9523], ["Al", 0.1693, 0.499, 0.7846], ["O", 0.8696, 0.9532, 0.6916], ["Al", 0.9187, 0.0841, 0.6194], ["O", 0.792, 0.165, 0.5865], ["O", 0.6407, 0.931, 0.8043], ["O", 0.9871, 0.7672, 0.7724], ["Al", 0.3487, 0.2158, 0.9407], ["Al", 0.3514, 0.5281, 0.6353], ["Al", 0.6044, 0.9204, 0.4155], ["Al", 0.58, 0.2867, 0.0598], ["Al", 0.9575, 0.0376, 0.2249], ["Al", 0.3529, 0.0806, 0.2152], ["N", 0.7214, 0.3801, 0.7584], ["O", 0.7752, 0.4104, 0.27], ["Al", 0.4169, 0.4444, 0.8932], ["Al", 0.271, 0.4413, 0.09], ["Al", 0.9228, 0.7658, 0.3681], ["O", 0.1931, 0.8515, 0.5065], ["O", 0.6783, 0.8865, 0.5488], ["O", 0.366, 0.9258, 0.204], ["O", 0.1242, 0.349, 0.778], ["O", 0.3746, 0.2437, 0.494], ["O", 0.2738, 0.0688, 0.5833], ["O", 0.1474, 0.5391, 0.0701], ["N", 0.4544, 0.948, 0.4823], ["O", 0.9644, 0.8995, 0.3018], ["O", 0.9536, 0.3582, 0.9577], ["O", 0.9076, 0.3502, 0.6159], ["O", 0.0874, 0.1638, 0.9722], ["O", 0.5894, 0.5541, 0.315], ["Y", 0.7759, 0.9926, 0.9357], ["Al", 0.2588, 0.9878, 0.7952], ["O", 0.6548, 0.1996, 0.1747], ["Y", 0.1032, 0.7091, 0.6222], ["Al", 0.8049, 0.4681, 0.6438], ["Y", 0.8215, 0.2971, 0.4392], ["O", 0.2154, 0.7517, 0.7866], ["O", 0.3333, 0.7504, 0.3598], ["Y", 0.8698, 0.2925, 0.1247], ["Y", 0.1097, 0.7716, 0.9499], ["O", 0.7567, 0.719, 0.7275], ["O", 0.9491, 0.1924, 0.2842], ["O", 0.5624, 0.5192, 0.8952], ["O", 0.6153, 0.9854, 0.0637], ["O", 0.4761, 0.48, 0.538], ["O", 0.2492, 0.0804, 0.3412], ["O", 0.838, 0.0605, 0.1238], ["O", 0.926, 0.565, 0.6585], ["O", 0.4622, 0.1348, 0.3095], ["Al", 0.0741, 0.6389, 0.1696], ["Al", 0.7992, 0.6724, 0.03], ["O", 0.92, 0.7781, 0.5225], ["O", 0.1189, 0.9679, 0.7191], ["Y", 0.2455, 0.2509, 0.6536], ["N", 0.175, 0.5238, 0.6181], ["Al", 0.3721, 0.7452, 0.7729], ["O", 0.1032, 0.0247, 0.168], ["Al", 0.3562, 0.8121, 0.5016], ["Al", 0.7043, 0.461, 0.8978], ["Al", 0.9002, 0.525, 0.3024], ["Al", 0.8972, 0.6424, 0.7887], ["N", 0.5021, 0.2789, 0.9207], ["O", 0.5272, 0.3681, 0.1865], ["O", 0.326, 0.5504, 0.8021], ["O", 0.7356, 0.4824, 0.5102], ["Al", 0.3686, 0.0913, 0.4515], ["Y", 0.4449, 0.9102, 0.0059], ["O", 0.7297, 0.1644, 0.8378], ["Al", 0.4824, 0.3175, 0.5743], ["Al", 0.6481, 0.7788, 0.8341], ["O", 0.9661, 0.4391, 0.415]]}, "structure_after_r2scan": {"lattice_angstrom": [[10.997, -0.055, -0.068], [-0.055, 11.717, 0.01], [-0.068, 0.01, 11.327]], "sites_fractional": [["Al", 0.8065, 0.2419, 0.7204], ["N", 0.3188, 0.1273, 0.0703], ["Al", 0.9988, 0.5088, 0.0081], ["O", 0.7093, 0.379, 0.0385], ["O", 0.0514, 0.5677, 0.8679], ["O", 0.3991, 0.5288, 0.0488], ["O", 0.8188, 0.5697, 0.9068], ["Al", 0.5435, 0.2549, 0.2833], ["O", 0.4078, 0.9324, 0.7799], ["Al", 0.5883, 0.2586, 0.7892], ["O", 0.2684, 0.147, 0.8246], ["Y", 0.1651, 0.2547, 0.3475], ["O", 0.6951, 0.0122, 0.3211], ["N", 0.5123, 0.7416, 0.8784], ["Al", 0.0292, 0.2617, 0.8765], ["O", 0.5381, 0.2077, 0.6479], ["O", 0.2776, 0.3628, 0.9711], ["O", 0.1704, 0.7635, 0.1401], ["O", 0.2275, 0.9463, 0.946], ["O", 0.3697, 0.7407, 0.6165], ["O", 0.9463, 0.4786, 0.162], ["O", 0.0297, 0.6569, 0.3137], ["O", 0.3589, 0.3435, 0.6733], ["O", 0.1092, 0.3228, 0.5118], ["O", 0.8078, 0.6663, 0.3213], ["Al", 0.4355, 0.7977, 0.2423], ["Al", 0.5804, 0.4733, 0.4435], ["O", 0.2401, 0.3702, 0.2304], ["Al", 0.1643, 0.0646, 0.0337], ["Al", 0.5154, 0.6358, 0.0085], ["Al", 0.8167, 0.819, 0.6115], ["Y", 0.1753, 0.8797, 0.2859], ["Al", 0.688, 0.0515, 0.1766], ["O", 0.947, 0.1712, 0.7639], ["Y", 0.5827, 0.0171, 0.6562], ["O", 0.9773, 0.929, 0.9243], ["Al", 0.0295, 0.4449, 0.5647], ["Al", 0.6473, 0.469, 0.1829], ["O", 0.4604, 0.7463, 0.1037], ["O", 0.5754, 0.317, 0.4219], ["O", 0.9601, 0.6695, 0.0599], ["Al", 0.6589, 0.6741, 0.263], ["Al", 0.9968, 0.9062, 0.7786], ["O", 0.5852, 0.7976, 0.3094], ["Al", 0.1582, 0.9886, 0.5652], ["O", 0.0464, 0.0865, 0.5369], ["N", 0.6702, 0.6137, 0.1112], ["O", 0.7622, 0.7969, 0.9589], ["Al", 0.1628, 0.4905, 0.7891], ["O", 0.8866, 0.948, 0.678], ["Al", 0.9206, 0.0861, 0.625], ["O", 0.7856, 0.1535, 0.5839], ["O", 0.6648, 0.9227, 0.7927], ["O", 0.003, 0.7577, 0.7691], ["Al", 0.3344, 0.2231, 0.9474], ["Al", 0.3347, 0.4899, 0.6404], ["Al", 0.6156, 0.917, 0.4077], ["Al", 0.5803, 0.2862, 0.0547], ["Al", 0.9559, 0.0384, 0.2311], ["Al", 0.3507, 0.0733, 0.2124], ["N", 0.7142, 0.3721, 0.7657], ["O", 0.7692, 0.4064, 0.2725], ["Al", 0.4145, 0.4447, 0.913], ["Al", 0.2721, 0.4466, 0.104], ["Al", 0.9276, 0.763, 0.3708], ["O", 0.1965, 0.8624, 0.4954], ["O", 0.6953, 0.8822, 0.5382], ["O", 0.3736, 0.9272, 0.1922], ["O", 0.1149, 0.3463, 0.7806], ["O", 0.3427, 0.2357, 0.4705], ["O", 0.2912, 0.0627, 0.5927], ["O", 0.1479, 0.5395, 0.0795], ["N", 0.4703, 0.9568, 0.4798], ["O", 0.9624, 0.9, 0.3098], ["O", 0.9529, 0.3663, 0.9629], ["O", 0.8926, 0.3419, 0.6151], ["O", 0.0615, 0.1694, 0.9897], ["O", 0.5826, 0.5497, 0.313], ["Y", 0.7847, 0.9933, 0.9338], ["Al", 0.2675, 0.9992, 0.8008], ["O", 0.6496, 0.1988, 0.1703], ["Y", 0.1471, 0.7195, 0.6325], ["Al", 0.7911, 0.4565, 0.6484], ["Y", 0.8227, 0.3014, 0.437], ["O", 0.242, 0.7461, 0.8093], ["O", 0.3393, 0.7637, 0.3558], ["Y", 0.8808, 0.2957, 0.1303], ["Y", 0.1192, 0.7775, 0.9543], ["O", 0.7712, 0.7198, 0.7258], ["O", 0.9571, 0.1899, 0.2889], ["O", 0.5616, 0.5168, 0.9031], ["O", 0.616, 0.9919, 0.0529], ["O", 0.4543, 0.4718, 0.5349], ["O", 0.2485, 0.0636, 0.3414], ["O", 0.8397, 0.0622, 0.1227], ["O", 0.9197, 0.545, 0.6628], ["O", 0.4616, 0.1325, 0.3065], ["Al", 0.0814, 0.6437, 0.1702], ["Al", 0.8004, 0.6714, 0.029], ["O", 0.9367, 0.7692, 0.5245], ["O", 0.1354, 0.95, 0.7168], ["Y", 0.209, 0.232, 0.6479], ["N", 0.1688, 0.5302, 0.6257], ["Al", 0.3935, 0.7728, 0.7696], ["O", 0.0972, 0.0125, 0.1636], ["Al", 0.3655, 0.8311, 0.4927], ["Al", 0.7055, 0.4581, 0.9008], ["Al", 0.8972, 0.5304, 0.3027], ["Al", 0.909, 0.6339, 0.7854], ["N", 0.4917, 0.2849, 0.9178], ["O", 0.5218, 0.3655, 0.1776], ["O", 0.3271, 0.5165, 0.7994], ["O", 0.7153, 0.4724, 0.5182], ["Al", 0.3732, 0.0854, 0.4491], ["Y", 0.4484, 0.9073, 0.9969], ["O", 0.7043, 0.153, 0.8169], ["Al", 0.4572, 0.3068, 0.5532], ["Al", 0.6658, 0.7789, 0.8322], ["O", 0.9484, 0.4557, 0.425]]}, "run_times": ["r²SCAN and HSE06 on the channel's crystal in our DFT code (8 atoms): 41 s on 16 vCPUs (AMD EPYC).", "melt and quench of the insulator on the channel with PET-MAD, 10 runs (245 atoms): 1,083 to 1,680 s each on 16 vCPUs (AMD EPYC).", "r²SCAN relaxation of the stack in our DFT code, 10 runs (245 atoms): 152 to 309 s each on 16 vCPUs (AMD EPYC, Intel Xeon).", "melt, quench and vibrations of the glass with PET-MAD, on its energy's gradient, 6 runs (119 atoms): 2,764 to 5,544 s each on 4 vCPUs (AMD EPYC, Intel Xeon).", "r²SCAN relaxation of the glass in our DFT code, 6 runs (119 atoms): 81 to 229 s each on 16 vCPUs (AMD EPYC, Intel Xeon).", "levels of the glass in our DFT code, once with HSE06 and twice with dielectric-dependent PBE0, 6 runs (119 atoms): 150 to 513 s each on 16 vCPUs (AMD EPYC, Intel Xeon)."]}